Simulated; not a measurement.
{"formula": "KCeGeSe4", "space_group": "P2_1", "property": "a calculation that gave no result", "of": {"calculation": "a slab", "settings": {"faces": 3, "most_electrons": 3000, "hybrid_electrons": 1200, "states": true, "thickness": 12, "hybrid": true}, "face": "(1 0 -4)", "cut": "2 of 2"}, "method": {"name": "a slab, for the crystal as relaxed in r²SCAN+rVV10", "program": "dft"}, "notes": ["The remaining notes are on the crystal's structure and ground state.", "r²SCAN leaves the 4f electron of trivalent Ce at the Fermi level, which can make an insulator a metal. A partly filled 4f shell has several states in r²SCAN, and a calculation can end in one that is up to 0.1 eV per atom above the lowest.", "r²SCAN+rVV10 can choose the wrong magnetic order, or give one to a crystal that really has none."], "caution": "Some of these results are doubtful; see the notes after them.", "structure": {"cell": {"a": 6.866, "b": 7.031, "c": 8.885, "beta": 107.93}, "sites": [["K", "2a", 0.2461, 0, 0.4381], ["Ce", "2a", 0.2659, 0.0106, 0.9431], ["Ge", "2a", 0.2838, 0.4752, 0.1841], ["Se", "2a", 0.0779, 0.4228, 0.9208], ["Se", "2a", 0.0865, 0.4723, 0.3549], ["Se", "2a", 0.4678, 0.732, 0.7656], ["Se", "2a", 0.4886, 0.75, 0.22]], "relaxed_in": "r²SCAN+rVV10", "starting_structure": "a calculated one from the Materials Project"}, "ground_state": {"method": "r²SCAN+rVV10", "program": "dft", "energy_above_hull_meV_per_atom": 0, "magnetic_order": "ferromagnetic", "kind_of_order_is_decided_in_this_method": false}, "notes_on_the_results": {"notes": ["Those differ slightly, which adds to the error of any difference between the runs, and can by itself fail a check.", "The slab of (1 0 -4) gave no values. A run needed more time or memory than it was given.", "The remaining notes are on the crystal's structure and ground state.", "The magnetic order is undecided, since the lowest states are too close to rank with confidence.", "Beside the open 4f shell of trivalent Ce, the gap in r²SCAN+rVV10 usually opens at the 4f levels, and one of this size was typically a third of HSE06's in our tests."]}, "run_times": {"this_calculation": ["The learned potential PET-OMat, first guess at the structure, which DFT may not use (14 atoms): 16 s on 4 vCPUs (Intel Xeon).", "The learned potential PET-OMat, screening and relaxations of candidate slabs, 5 runs (at most 96 atoms): from 76 s (1 face) to 6.6 min (13 faces) on 16 vCPUs, summing to 13 min.", "r²SCAN+rVV10 relaxation in a fixed cell, with its SCF unconverged, 4 runs (spin-polarised, cell with vacuum): from 22 min (28 atoms, 12 k-points) to 46 min (42 atoms, 16 k-points) on 16 vCPUs (Intel Xeon), summing to 2.4 h.", "r²SCAN+rVV10 relaxation in a fixed cell, with its SCF unconverged, 3 runs (70 atoms, 4 k-points, spin-polarised, cell with vacuum): 35 min to 1.7 h each on 32 vCPUs (Intel Xeon), summing to 4.0 h.", "r²SCAN+rVV10 relaxation in a fixed cell, 4 runs (spin-polarised, cell with vacuum): from 27 min (28 atoms, 16 k-points, 4 steps) to 98 min (42 atoms, 12 k-points, 6 steps) on 32 vCPUs (Intel Xeon), summing to 4.0 h.", "r²SCAN+rVV10 single point, 7 runs (spin-polarised): from 7.5 min (14 atoms, 72 k-points) to 43 min (28 atoms, 20 k-points, cell with vacuum) on 16 vCPUs (Intel Xeon), summing to 2.4 h.", "r²SCAN+rVV10 single point, 3 runs (spin-polarised): from 32 min (14 atoms, 560 k-points) to 56 min (42 atoms, 20 k-points, cell with vacuum) on 32 vCPUs (Intel Xeon), summing to 2.0 h.", "r²SCAN+rVV10 single point, with its SCF unconverged, 3 runs (spin-polarised): from 40 min (14 atoms, 560 k-points) to 44 min (42 atoms, 12 k-points, cell with vacuum) on 16 vCPUs (Intel Xeon), summing to 2.1 h.", "r²SCAN+rVV10 single point with band energies, with its SCF unconverged, 2 runs (42 atoms, spin-polarised, cell with vacuum): 31 min (12 k-points, bands at 14 k-points) and 45 min (20 k-points, bands at 16 k-points) on 16 vCPUs (Intel Xeon).", "r²SCAN+rVV10 single point with band energies, 2 runs (42 atoms, spin-polarised, cell with vacuum): 25 min (12 k-points, bands at 14 k-points) and 53 min (20 k-points, bands at 16 k-points) on 32 vCPUs (Intel Xeon).", "r²SCAN+rVV10 single point with band energies (14 atoms, 3×3×3 k-mesh, bands at 1 k-point, spin-polarised): 15 min on 4 vCPUs (Intel Xeon).", "r²SCAN+rVV10 single point with band energies (14 atoms, 54 k-points, bands at 1 k-point, spin-polarised): 7.1 min on 16 vCPUs (Intel Xeon).", "HSE06 single point with band energies, with its SCF unconverged, 2 runs (14 atoms, 3×3×3 k-mesh, bands at 3 k-points, spin-polarised): 2.1 to 4.2 min each on 16 vCPUs (Intel Xeon).", "PBEsol+U single point, 2 runs (14 atoms, 6 k-points, spin-polarised): 17 s to 4.0 min each on 4 vCPUs (AMD EPYC).", "PBEsol+U search for the lowest filling of the orbitals (14 atoms, 6 k-points, spin-polarised, light settings): 61 s on 4 vCPUs (AMD EPYC).", "HSE06 single point with band energies (14 atoms, 3×3×3 k-mesh, bands at 3 k-points, spin-polarised): 22 min on 16 vCPUs (AMD EPYC).", "HSE06 single point, with its SCF unconverged, 4 runs (28 atoms, spin-polarised, cell with vacuum): from 10 min (9 k-points) to 22 min (6 k-points) on 16 vCPUs (Intel Xeon), summing to 64 min.", "r²SCAN+rVV10 single point, 8 runs (spin-polarised): from 93 s (14 atoms, 105 k-points) to 19 min (42 atoms, 56 k-points, cell with vacuum) on 16 vCPUs, summing to 68 min.", "r²SCAN+rVV10 relaxation in a fixed cell, out of memory, 2 runs (70 atoms, 4 k-points, spin-polarised, cell with vacuum): 3 s each on 32 vCPUs (Intel Xeon).", "r²SCAN+rVV10 relaxation in a fixed cell, unfinished (70 atoms, 4 k-points, spin-polarised, cell with vacuum): 5.0 h on 32 vCPUs (Intel Xeon).", "Together these used 702 vCPU-hours."]}}